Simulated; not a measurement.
{"formula": "Ba4Au2AsP", "space_group": "P2/m", "property": "spin–orbit splittings at the band edges", "method": {"name": "r²SCAN with spin–orbit coupling", "program": "dft", "known_error": "In our tests on 11 semiconductors with no atom heavier than tellurium, r²SCAN's split-off energies were typically 5% under the measured ones (in Carrier and Wei, arXiv:cond-mat/0403409), while its gaps are usually too narrow, and its spin splittings have had only one test against measurement (Sakano et al., arXiv:1205.3005)."}, "notes": ["The bands, and so the gap, were made self-consistent with spin–orbit coupling, with no atom moved.", "The crystal has an inversion, which with time reversal keeps every level twofold, so no band's spins are split.", "Coordinates of k are in the reciprocal axes of the conventional cell.", "The remaining notes are on the crystal's structure and ground state.", "With spin–orbit coupling a gap in r²SCAN+rVV10 is usually too narrow, so it needn't be nearer the real one than the gap without."], "caution": "The crystal's structure or ground state is in some doubt; see the notes after the results.", "values": {"r²SCAN_gap_without_the_coupling_eV": 0.77, "r²SCAN_gap_with_the_coupling_eV": 0.67, "valence_top_at": "zone-boundary point k = (0.5, 0, 0)", "conduction_bottom_at": "zone-boundary point k = (0, 0.5, 0.5)", "valence_spin_splitting_meV": 0, "valence_spin_splitting_coefficient_α_eV_Å": 0, "conduction_spin_splitting_meV": 0, "conduction_spin_splitting_coefficient_α_eV_Å": 0}, "structure": {"cell": {"a": 7.964, "b": 4.74, "c": 8.211, "beta": 110.1}, "sites": [["Ba", "2m", 0.2737, 0, 0.7541], ["Ba", "2n", 0.2749, 0.5, 0.2619], ["Au", "1a", 0, 0, 0], ["Au", "1f", 0, 0.5, 0.5], ["As", "1e", 0.5, 0.5, 0], ["P", "1g", 0.5, 0, 0.5]], "relaxed_in": "r²SCAN+rVV10", "starting_structure": "a calculated one from the Alexandria database"}, "ground_state": {"method": "r²SCAN+rVV10", "program": "dft", "energy_above_hull_meV_per_atom": 90, "magnetic_order": "none"}, "notes_on_the_results": {"notes": ["Without the coupling, neither edge is a threefold level that lies clear of the other bands, so no split-off energy is given.", "The remaining notes are on the crystal's structure and ground state.", "At its size, the gap in r²SCAN+rVV10 is typically 20 to 40% too narrow, by our tests, and can be under half the real one."]}, "run_times": {"this_property": ["r²SCAN single point, 2 runs (8 atoms): 10 s (32 k-points) and 19 s (140 k-points) on 4 vCPUs (AMD EPYC).", "r²SCAN single point with band energies (8 atoms, 80 k-points, bands at 139 k-points): 23 s on 16 vCPUs (AMD EPYC).", "r²SCAN single point with band energies (8 atoms, 80 k-points, bands at 51 k-points): 23 s on 4 vCPUs (AMD EPYC).", "r²SCAN+SOC single point with band energies (8 atoms, 54 k-points, with a search for the band edges over many further k-points): 20 s on 16 vCPUs (AMD EPYC).", "Together these used 15 vCPU-minutes."]}}